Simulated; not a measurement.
{"formula": "RbNCl", "space_group": "P2_1/c", "property": "relaxed structure and formation energy", "method": {"name": "r²SCAN+rVV10", "program": "dft"}, "notes": ["The hull is built from a list of measured and predicted phases of these elements, in the same method. Most of those were relaxed by a learned potential and then loosely by DFT, which in a few left the potential's cell as it was.", "The formation energy is relative to bcc Rb, N₂ molecules and Cl₂ molecules.", "Our list of phases has no other structure of this formula, so none was compared.", "The gap in r²SCAN+rVV10 is typically 20 to 30% too narrow, by our tests."], "values": {"formation_energy_eV_per_atom": -1.479, "energy_above_hull_meV_per_atom": 57, "cohesive_energy_eV_per_atom": 3.79, "band_gap_eV": 4.36, "gap_is_direct": true, "least_direct_gap_eV": 4.36, "density_g_per_cm3": 2.17, "volume_Å3_per_atom": 34.49, "magnetic_order": "none", "dimensions_of_bonding": 3, "is_polar": false, "nearest_neighbours_Å": {"N–N": 1.09, "Rb–Cl": 3.23}, "neighbours": {"Rb": "5 Cl (3 at 3.23 and 2 at 3.25 Å) and 1 N at 3.26 Å [RbCl₅N octahedron, angles 65 to 114°]", "N": "1 N at 1.09 Å and 1 Rb at 3.26 Å", "Cl": "5 Rb (3 at 3.23 and 2 at 3.25 Å)"}, "lowest_mixture_of_other_formulas": [{"formula": "RbCl", "space_group": "Pm-3m", "share_of_atoms": 0.667, "formation_energy_eV_per_atom": -2.282, "structure_is_from": "the Materials Project"}, {"formula": "N2", "space_group": "P4_2/mnm", "share_of_atoms": 0.333, "formation_energy_eV_per_atom": -0.047, "structure_is_from": "the Materials Project"}], "energy_above_that_mixture_meV_per_atom": 57}, "structure": {"cell": {"a": 9.894, "b": 4.569, "c": 9.163, "beta": 87.69}, "sites": [["Rb", "4e", 0.1635, 0.2487, 0.3672], ["N", "4e", 0.4633, 0.0585, 0.9679], ["Cl", "4e", 0.1653, 0.7483, 0.1179]], "relaxed_in": "r²SCAN+rVV10", "before_relaxation": {"source": "a calculated one from the Alexandria database", "space_group": "P2_1/c", "cell": {"a": 10.674, "b": 4.654, "c": 9.271, "beta": 96.03}, "sites": [["Rb", "4e", 0.1542, 0.2487, 0.3944], ["N", "4e", 0.4568, 0.0618, 0.9807], ["Cl", "4e", 0.1588, 0.7499, 0.1453]]}}, "notes_on_the_results": {"notes": ["DFT reaches this structure both by itself and after a learned potential has taken the relaxation's first steps. No distortion of lower symmetry was looked for, except any that an order of spins or orbitals brings, so the crystal may be unstable against one.", "The RbCl in the mixture lies 5 meV per atom below its usual form, which is in space group Fm-3m (COD 9009736).", "No moments survive from a start with parallel spins.", "The band gap is direct, at Γ."], "on_the_method": {"known_error": "On compounds with a large volume per atom in our tests, it missed measured formation enthalpies by 0.06 eV per atom and volumes by 1.7% on average. Its competing phases and elements may have used any of our builds. Put on one zero, their energies agreed within 0.13 meV per atom in nine of ten, but about one magnetic run in fifty ended in another state."}}, "run_times": {"relaxation_and_ground_state": ["The learned potential PET-MAD, first guess at the structure, which DFT may not use (12 atoms): 14 s on 4 vCPUs (AMD EPYC).", "r²SCAN+rVV10 single point, 2 runs (12 atoms, 24 k-points, spin-polarised): 16 s each on 4 vCPUs (Intel Xeon).", "r²SCAN+rVV10 single point (12 atoms, 96 k-points): 13 s on 16 vCPUs (Intel Xeon).", "r²SCAN+rVV10 relaxation, 3 runs (12 atoms): from 4 s (16 k-points, 2 steps) to 10 s (24 k-points, 7 steps) on 16 vCPUs (Intel Xeon), summing to 23 s.", "r²SCAN+rVV10 single point with band energies (12 atoms, 24 k-points, bands at 71 k-points): 14 s on 16 vCPUs (Intel Xeon).", "r²SCAN+rVV10 single point with band energies (12 atoms, 24 k-points, bands at 10 k-points): 12 s on 4 vCPUs (Intel Xeon).", "Together these used 17 vCPU-minutes."]}}